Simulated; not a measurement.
{"material": "TaSn₂ on Si(111)", "family": "metallic compounds on silicon and germanium", "design": {"semiconductor": "Si", "face": "(111)", "contact": "TaSn2"}, "name": "TaSn₂ on Si(111)", "semiconductor": "Si", "semiconductor_face": "(111)", "contact": "TaSn2", "contact_structure": "relaxed from COD 1527604", "contact_space_group": "Fddd", "spin": "none, so any magnetic order is left out", "terminating_element": null, "segregated_element": null, "method": "Periodic cells of alternating semiconductor and contact, each with two interfaces and its own orientation of the contact, which takes the strain. The learned potential PET-MAD chose each cell's endings and arrangement. Our DFT code then relaxed all but the semiconductor's middle in r²SCAN (PAW, 480 eV). A barrier joins r²SCAN's Fermi level to the bulk's HSE06 band edges through the electrostatic potential in that middle, with spin–orbit coupling in the valence edge. It and the interface energy are means of the cell's two interfaces. The interface energy is against the bulk semiconductor and the strained contact, whose strain energy is the learned potential's, at the chemical potentials given, which are in the middle of any range that is left free, and against the pure element for any added atoms. That with no reservoir has each cell at the potentials that favour it least, of those that the two crystals allow. A relaxation has settled once its forces are under 0.12 eV/Å and the next step promises under 0.03 eV, or once they are under 0.35 eV/Å and two steps have gained under 0.03 eV.", "check_against_measurements": {"summary": "This method failed its comparison with measurements on such contacts. Against published barriers of 12 compound contacts on Si and Ge, half of them sputtered nitrides and most with one reading, it was 0.30 eV off (root mean square). The difference between two contacts was 0.36 eV off, which is worse than the 0.26 eV of predicting none, and had the right sign in only 7 of 18 pairs that differ by 0.2 eV or more. Three of the nitrides, including the worst miss, had an amorphous layer at the interface, which the calculation lacks, but it fails without them too. SiGe and interface energies are unchecked. So these values are this method's, and aren't known to be a real contact's.", "properties": {}}, "notes": ["with one cell, the barrier is that of the arrangement found, and another search could give a different one", "every interface is clean and at 0 K; the search lets the outer 3 to 4 Å of each crystal mix, which for a reactive metal can take up most or all of the contact, as that may be only 11 Å thick", "the search is short and can miss the lowest arrangement, and the barriers have no image lowering or band bending", "the k-mesh is shifted to leave out the zone's centre, so states at a band's very edge aren't sampled; a negative barrier means that the Fermi level lies in the band, and its size is rough", "VASP supplied the band edges' small steps from the k-mesh to the true extrema, and the spin–orbit shift"], "electron_barrier_eV": 0.59, "hole_barrier_eV": 0.53, "hse06_band_gap_eV": 1.12, "interface_energy_J_per_m2": 0.74, "interface_energy_with_no_reservoir_J_per_m2": 0.77, "values_are": "means over the cells", "cells_without_a_result": 0, "barrier_standard_error_eV": 0.14, "barrier_standard_error_is": "from the 0.14 eV by which such a contact's cells usually scatter", "chemical_potentials_against_the_elements_eV": {"Si": 0.0, "Ta": -0.11, "Sn": -0.06}, "cells": [{"contact_face": "(001)", "contact_strains_percent": [1.8, 1.7], "area_angstrom2": 115.3, "formula": "Si147Sn56Ta24", "electron_barrier_eV": 0.59, "hole_barrier_eV": 0.53, "interface_energy_J_per_m2": 0.74, "rough_electron_barriers_at_the_semiconductors_upper_and_lower_faces_from_the_field_in_its_middle_eV": [0.49, 0.69], "k_mesh": [4, 4, 1], "largest_force_eV_per_angstrom": 0.115, "relaxation_settled": true, "thickest_mixed_layer_angstrom": 0.2, "contact_atoms": 80, "contact_atoms_over_3.6_angstrom_from_the_semiconductors": 58, "structure_from_the_learned_potential": {"lattice_angstrom": [[11.539, 0.0, 0.0], [-5.77, 9.993, 0.0], [-4.211, 0.396, 42.144]], "species": ["Sn", "Sn", "Sn", "Sn", "Ta", "Ta", "Ta", "Ta", "Ta", "Ta", "Ta", "Ta", "Sn", "Sn", "Sn", "Sn", "Sn", "Sn", "Sn", "Sn", "Sn", "Sn", "Sn", "Si", "Sn", "Si", "Si", "Si", "Si", "Si", "Si", "Si", "Si", "Si", "Si", "Si", "Si", "Si", "Si", "Si", "Si", "Si", "Si", "Si", "Si", "Si", "Si", "Si", "Si", "Si", "Si", "Si", "Si", "Si", "Si", "Si", "Si", "Si", "Si", "Si", "Si", "Si", "Si", "Si", "Si", "Si", "Si", "Si", "Si", "Si", "Si", "Si", "Si", "Si", "Si", "Si", "Si", "Si", "Si", "Si", "Si", "Si", "Si", "Si", "Si", "Si", "Si", "Si", "Si", "Si", "Si", "Si", "Si", "Si", "Si", "Si", "Si", "Si", "Si", "Si", "Si", "Si", "Si", "Si", "Si", "Si", "Si", "Si", "Si", "Si", "Si", "Si", "Si", "Si", "Si", "Si", "Si", "Si", "Si", "Si", "Si", "Si", "Si", "Si", "Si", "Si", "Si", "Si", "Si", "Si", "Si", "Si", "Si", "Si", "Si", "Si", "Si", "Si", "Si", "Si", "Si", "Si", "Si", "Si", "Si", "Si", "Si", "Si", "Si", "Si", "Si", "Si", "Si", "Si", "Si", "Si", "Si", "Si", "Si", "Si", "Si", "Si", "Si", "Si", "Si", "Si", "Si", "Si", "Si", "Sn", "Si", "Si", "Sn", "Sn", "Sn", "Sn", "Sn", "Sn", "Sn", "Sn", "Sn", "Sn", "Sn", "Ta", "Ta", "Ta", "Ta", "Ta", "Ta", "Ta", "Ta", "Sn", "Sn", "Sn", "Sn", "Sn", "Sn", "Sn", "Sn", "Sn", "Sn", "Sn", "Sn", "Sn", "Sn", "Sn", "Sn", "Ta", "Ta", "Ta", "Ta", "Ta", "Ta", "Ta", "Ta", "Sn", "Sn", "Sn", "Sn", "Sn", "Sn", "Sn", "Sn", "Sn", "Sn", "Sn", "Sn"], "cartesian_positions_angstrom": [[-0.566, 1.913, -17.28], [2.349, 6.849, -17.229], [5.197, 1.865, -17.201], [-3.405, 6.894, -17.082], [3.737, 9.385, -16.441], [8.084, 1.892, -16.395], [5.191, 6.899, -16.299], [0.919, 4.352, -16.272], [6.681, 4.42, -16.277], [2.349, 1.871, -16.22], [-0.456, 6.827, -16.166], [-2.054, 9.289, -15.976], [0.891, 9.416, -15.806], [-1.97, 4.373, -15.748], [3.804, 4.343, -15.742], [-5.01, 9.52, -15.664], [9.629, 1.129, -14.15], [0.679, 2.553, -13.978], [3.711, 7.878, -13.99], [6.738, 2.572, -13.984], [1.533, 5.931, -13.939], [3.981, 1.486, -13.906], [6.508, 6.093, -13.858], [-3.593, 8.368, -13.703], [-1.135, 7.426, -13.493], [7.674, 2.259, -11.521], [3.855, 8.834, -11.512], [0.085, 2.282, -11.426], [-1.886, 5.699, -11.432], [-0.071, 8.781, -11.414], [-3.824, 8.893, -11.413], [5.816, 5.581, -11.367], [3.852, 2.155, -11.346], [1.885, 5.557, -11.316], [1.898, 9.976, -10.788], [-1.91, 3.405, -10.777], [5.766, 10.008, -10.719], [5.776, 3.337, -10.618], [3.855, 6.654, -10.598], [1.97, 3.334, -10.56], [-1.916, 9.951, -10.541], [-3.826, 6.695, -10.529], [0.008, 6.652, -10.423], [1.922, 9.991, -8.357], [9.621, 3.343, -8.35], [5.76, 10.002, -8.319], [5.774, 3.336, -8.254], [3.858, 6.662, -8.243], [1.945, 3.331, -8.212], [-1.92, 9.984, -8.204], [-3.834, 6.67, -8.2], [0.021, 6.651, -8.123], [9.607, 1.12, -7.512], [5.787, 1.108, -7.476], [7.709, 4.435, -7.471], [5.774, 7.79, -7.466], [1.913, 1.1, -7.462], [1.949, 7.794, -7.458], [-0.002, 4.413, -7.452], [3.863, 4.447, -7.446], [-1.916, 7.77, -7.425], [7.693, 4.442, -5.104], [5.77, 7.773, -5.104], [9.616, 1.11, -5.104], [0.0, 4.442, -5.104], [-1.923, 7.773, -5.104], [1.923, 1.11, -5.104], [3.846, 4.442, -5.104], [1.923, 7.773, -5.104], [5.77, 1.11, -5.104], [-1.923, 5.552, -4.318], [-3.846, 8.883, -4.318], [0.0, 2.221, -4.318], [1.923, 5.552, -4.318], [0.0, 8.883, -4.318], [3.846, 2.221, -4.318], [5.77, 5.552, -4.318], [3.846, 8.883, -4.318], [7.693, 2.221, -4.318], [-1.923, 5.552, -1.963], [-3.846, 8.883, -1.963], [0.0, 2.221, -1.963], [1.923, 5.552, -1.963], [0.0, 8.883, -1.963], [3.846, 2.221, -1.963], [5.77, 5.552, -1.963], [3.846, 8.883, -1.963], [7.693, 2.221, -1.963], [0.0, 6.662, -1.178], [-1.923, 9.993, -1.178], [1.923, 3.331, -1.178], [3.846, 6.662, -1.178], [1.923, 9.993, -1.178], [5.77, 3.331, -1.178], [-3.846, 6.662, -1.178], [0.0, 0.0, -1.178], [-1.923, 3.331, -1.178], [0.0, 6.662, 1.178], [-1.923, 9.993, 1.178], [1.923, 3.331, 1.178], [3.846, 6.662, 1.178], [1.923, 9.993, 1.178], [5.77, 3.331, 1.178], [-3.846, 6.662, 1.178], [5.77, 9.993, 1.178], [-1.923, 3.331, 1.178], [1.923, 7.773, 1.963], [5.77, 1.11, 1.963], [3.846, 4.442, 1.963], [5.77, 7.773, 1.963], [9.616, 1.11, 1.963], [7.693, 4.442, 1.963], [-1.923, 7.773, 1.963], [1.923, 1.11, 1.963], [0.0, 4.442, 1.963], [1.923, 7.773, 4.318], [5.77, 1.11, 4.318], [3.846, 4.442, 4.318], [5.77, 7.773, 4.318], [9.616, 1.11, 4.318], [7.693, 4.442, 4.318], [-1.923, 7.773, 4.318], [1.923, 1.11, 4.318], [0.0, 4.442, 4.318], [3.846, 8.883, 5.104], [7.693, 2.221, 5.104], [5.77, 5.552, 5.104], [-3.846, 8.883, 5.104], [0.0, 2.221, 5.104], [-1.923, 5.552, 5.104], [0.0, 8.883, 5.104], [3.846, 2.221, 5.104], [1.923, 5.552, 5.104], [3.836, 8.876, 7.43], [3.829, 2.21, 7.446], [-3.836, 8.862, 7.456], [-0.013, 2.234, 7.459], [7.693, 2.223, 7.467], [5.774, 5.557, 7.471], [-0.018, 8.86, 7.465], [1.899, 5.553, 7.473], [-1.912, 5.576, 7.498], [-5.769, 9.982, 8.153], [1.907, 9.972, 8.195], [3.831, 6.665, 8.209], [5.747, 3.321, 8.21], [1.919, 3.328, 8.245], [-1.927, 9.992, 8.246], [-1.93, 3.358, 8.28], [7.694, 6.659, 8.323], [0.01, 6.67, 8.372], [5.774, 9.964, 10.469], [1.906, 9.954, 10.533], [3.831, 6.679, 10.548], [5.725, 3.31, 10.557], [1.912, 3.333, 10.603], [-1.923, 9.988, 10.603], [-1.944, 3.383, 10.664], [7.674, 6.658, 10.731], [0.024, 6.674, 10.813], [9.605, 1.108, 11.15], [1.886, 1.087, 11.334], [3.844, 4.481, 11.343], [5.802, 1.098, 11.355], [5.716, 7.782, 11.391], [7.585, 4.39, 11.424], [0.022, 4.402, 11.524], [-1.944, 7.815, 11.525], [2.006, 7.805, 11.542], [9.803, 0.628, 13.64], [5.289, 8.248, 13.674], [2.81, 8.172, 13.794], [1.271, 0.671, 13.856], [3.647, 5.008, 13.923], [6.171, 0.671, 13.944], [0.9, 4.071, 14.017], [-1.778, 8.738, 14.002], [7.042, 4.072, 13.997], [-1.945, 5.519, 14.192], [6.857, 7.168, 15.669], [3.888, 2.266, 15.731], [9.588, 2.437, 15.868], [0.955, 7.238, 15.892], [2.429, 9.766, 15.979], [3.926, 7.243, 15.987], [5.327, 4.756, 16.21], [-3.318, 9.741, 16.29], [6.748, 2.252, 16.284], [0.996, 2.243, 16.336], [-0.404, 4.767, 16.452], [-1.874, 7.262, 16.461], [5.309, 9.72, 17.105], [2.488, 4.747, 17.243], [-0.449, 9.789, 17.252], [8.185, 4.792, 17.336], [-3.361, 8.098, 18.735], [-0.384, 3.016, 18.772], [2.586, 8.144, 18.604], [5.322, 3.107, 18.682], [2.408, 1.418, 18.718], [-0.466, 6.491, 18.802], [8.163, 1.382, 18.671], [5.285, 6.432, 18.648], [5.317, 9.726, 20.209], [8.226, 4.744, 20.316], [-0.422, 9.758, 20.25], [2.472, 4.791, 20.249], [6.758, 7.244, 21.05], [9.669, 2.242, 21.05], [1.05, 7.271, 21.025], [3.885, 2.271, 21.019], [-3.36, 9.74, 21.126], [-0.422, 4.75, 21.142], [2.48, 9.756, 21.099], [5.337, 4.766, 21.116], [0.996, 2.235, 21.926], [-1.869, 7.269, 21.909], [6.783, 2.258, 21.856], [3.919, 7.278, 21.956], [-4.847, 8.88, 23.521], [-1.881, 3.927, 23.466], [1.018, 8.944, 23.412], [3.851, 4.006, 23.416], [6.803, 5.593, 23.478], [9.726, 0.554, 23.517], [1.052, 5.6, 23.447], [3.885, 0.562, 23.379]]}, "structure_relaxed_in_r2scan": {"lattice_angstrom": [[11.539, 0.0, 0.0], [-5.77, 9.993, 0.0], [-4.197, 0.383, 42.173]], "species": ["Sn", "Sn", "Sn", "Sn", "Ta", "Ta", "Ta", "Ta", "Ta", "Ta", "Ta", "Ta", "Sn", "Sn", "Sn", "Sn", "Sn", "Sn", "Sn", "Sn", "Sn", "Sn", "Sn", "Si", "Sn", "Si", "Si", "Si", "Si", "Si", "Si", "Si", "Si", "Si", "Si", "Si", "Si", "Si", "Si", "Si", "Si", "Si", "Si", "Si", "Si", "Si", "Si", "Si", "Si", "Si", "Si", "Si", "Si", "Si", "Si", "Si", "Si", "Si", "Si", "Si", "Si", "Si", "Si", "Si", "Si", "Si", "Si", "Si", "Si", "Si", "Si", "Si", "Si", "Si", "Si", "Si", "Si", "Si", "Si", "Si", "Si", "Si", "Si", "Si", "Si", "Si", "Si", "Si", "Si", "Si", "Si", "Si", "Si", "Si", "Si", "Si", "Si", "Si", "Si", "Si", "Si", "Si", "Si", "Si", "Si", "Si", "Si", "Si", "Si", "Si", "Si", "Si", "Si", "Si", "Si", "Si", "Si", "Si", "Si", "Si", "Si", "Si", "Si", "Si", "Si", "Si", "Si", "Si", "Si", "Si", "Si", "Si", "Si", "Si", "Si", "Si", "Si", "Si", "Si", "Si", "Si", "Si", "Si", "Si", "Si", "Si", "Si", "Si", "Si", "Si", "Si", "Si", "Si", "Si", "Si", "Si", "Si", "Si", "Si", "Si", "Si", "Si", "Si", "Si", "Si", "Si", "Si", "Si", "Si", "Sn", "Si", "Si", "Sn", "Sn", "Sn", "Sn", "Sn", "Sn", "Sn", "Sn", "Sn", "Sn", "Sn", "Ta", "Ta", "Ta", "Ta", "Ta", "Ta", "Ta", "Ta", "Sn", "Sn", "Sn", "Sn", "Sn", "Sn", "Sn", "Sn", "Sn", "Sn", "Sn", "Sn", "Sn", "Sn", "Sn", "Sn", "Ta", "Ta", "Ta", "Ta", "Ta", "Ta", "Ta", "Ta", "Sn", "Sn", "Sn", "Sn", "Sn", "Sn", "Sn", "Sn", "Sn", "Sn", "Sn", "Sn"], "cartesian_positions_angstrom": [[-0.579, 1.928, -17.256], [2.335, 6.87, -17.237], [5.207, 1.886, -17.24], [-3.417, 6.939, -17.108], [3.751, 9.403, -16.456], [8.093, 1.896, -16.42], [5.183, 6.913, -16.328], [0.923, 4.359, -16.286], [6.679, 4.429, -16.264], [2.326, 1.862, -16.225], [-0.47, 6.864, -16.169], [-2.062, 9.333, -15.998], [0.888, 9.452, -15.735], [-1.986, 4.398, -15.675], [3.804, 4.312, -15.697], [-4.988, 9.5, -15.615], [9.629, 1.156, -14.156], [0.711, 2.566, -13.96], [3.671, 7.865, -14.006], [6.702, 2.533, -14.001], [1.531, 5.914, -13.928], [3.985, 1.462, -13.893], [6.529, 6.115, -13.87], [-3.581, 8.371, -13.64], [-1.16, 7.362, -13.46], [7.671, 2.249, -11.534], [3.855, 8.832, -11.52], [0.099, 2.285, -11.427], [-1.875, 5.677, -11.395], [-0.077, 8.773, -11.395], [-3.819, 8.891, -11.362], [5.81, 5.578, -11.387], [3.841, 2.144, -11.352], [1.873, 5.548, -11.317], [1.896, 9.972, -10.797], [-1.906, 3.384, -10.784], [5.761, 10.013, -10.726], [5.773, 3.327, -10.637], [3.848, 6.655, -10.609], [1.971, 3.331, -10.541], [-1.91, 9.956, -10.511], [-3.83, 6.68, -10.527], [0.009, 6.652, -10.402], [1.919, 9.991, -8.365], [9.62, 3.334, -8.357], [5.756, 10.003, -8.323], [5.769, 3.333, -8.267], [3.852, 6.656, -8.248], [1.951, 3.332, -8.201], [-1.917, 9.98, -8.186], [-3.837, 6.662, -8.197], [0.023, 6.651, -8.108], [9.602, 1.116, -7.515], [5.79, 1.108, -7.477], [7.706, 4.426, -7.477], [5.768, 7.79, -7.472], [1.91, 1.1, -7.464], [1.95, 7.8, -7.458], [-0.006, 4.408, -7.453], [3.866, 4.446, -7.445], [-1.919, 7.767, -7.421], [7.693, 4.442, -5.104], [5.77, 7.773, -5.104], [9.616, 1.11, -5.104], [0.0, 4.442, -5.104], [-1.923, 7.773, -5.104], [1.923, 1.11, -5.104], [3.846, 4.442, -5.104], [1.923, 7.773, -5.104], [5.77, 1.11, -5.104], [-1.923, 5.552, -4.318], [-3.846, 8.883, -4.318], [0.0, 2.221, -4.318], [1.923, 5.552, -4.318], [0.0, 8.883, -4.318], [3.846, 2.221, -4.318], [5.77, 5.552, -4.318], [3.846, 8.883, -4.318], [7.693, 2.221, -4.318], [-1.923, 5.552, -1.963], [-3.846, 8.883, -1.963], [0.0, 2.221, -1.963], [1.923, 5.552, -1.963], [0.0, 8.883, -1.963], [3.846, 2.221, -1.963], [5.77, 5.552, -1.963], [3.846, 8.883, -1.963], [7.693, 2.221, -1.963], [0.0, 6.662, -1.178], [-1.923, 9.993, -1.178], [1.923, 3.331, -1.178], [3.846, 6.662, -1.178], [1.923, 9.993, -1.178], [5.77, 3.331, -1.178], [-3.846, 6.662, -1.178], [0.0, 0.0, -1.178], [-1.923, 3.331, -1.178], [0.0, 6.662, 1.178], [-1.923, 9.993, 1.178], [1.923, 3.331, 1.178], [3.846, 6.662, 1.178], [1.923, 9.993, 1.178], [5.77, 3.331, 1.178], [-3.846, 6.662, 1.178], [5.77, 9.993, 1.178], [-1.923, 3.331, 1.178], [1.923, 7.773, 1.963], [5.77, 1.11, 1.963], [3.846, 4.442, 1.963], [5.77, 7.773, 1.963], [9.616, 1.11, 1.963], [7.693, 4.442, 1.963], [-1.923, 7.773, 1.963], [1.923, 1.11, 1.963], [0.0, 4.442, 1.963], [1.923, 7.773, 4.318], [5.77, 1.11, 4.318], [3.846, 4.442, 4.318], [5.77, 7.773, 4.318], [9.616, 1.11, 4.318], [7.693, 4.442, 4.318], [-1.923, 7.773, 4.318], [1.923, 1.11, 4.318], [0.0, 4.442, 4.318], [3.846, 8.883, 5.104], [7.693, 2.221, 5.104], [5.77, 5.552, 5.104], [-3.846, 8.883, 5.104], [0.0, 2.221, 5.104], [-1.923, 5.552, 5.104], [0.0, 8.883, 5.104], [3.846, 2.221, 5.104], [1.923, 5.552, 5.104], [3.84, 8.879, 7.423], [3.828, 2.213, 7.443], [-3.832, 8.86, 7.462], [-0.012, 2.239, 7.467], [7.695, 2.229, 7.465], [5.779, 5.554, 7.468], [-0.018, 8.858, 7.463], [1.897, 5.552, 7.473], [-1.916, 5.576, 7.496], [-5.766, 9.983, 8.157], [1.91, 9.974, 8.177], [3.834, 6.667, 8.191], [5.744, 3.319, 8.205], [1.923, 3.327, 8.259], [-1.925, 10.0, 8.25], [-1.932, 3.363, 8.288], [7.692, 6.656, 8.334], [0.006, 6.668, 8.369], [5.78, 9.969, 10.477], [1.901, 9.959, 10.504], [3.83, 6.671, 10.52], [5.73, 3.312, 10.543], [1.913, 3.341, 10.623], [-1.914, 9.987, 10.61], [-1.943, 3.399, 10.671], [7.684, 6.655, 10.744], [0.015, 6.674, 10.805], [9.6, 1.118, 11.121], [1.891, 1.085, 11.355], [3.857, 4.487, 11.354], [5.813, 1.107, 11.362], [5.712, 7.777, 11.375], [7.578, 4.386, 11.437], [0.02, 4.413, 11.543], [-1.941, 7.821, 11.533], [2.005, 7.808, 11.493], [9.769, 0.625, 13.606], [5.265, 8.258, 13.653], [2.822, 8.175, 13.744], [1.256, 0.629, 13.87], [3.638, 5.055, 13.901], [6.192, 0.649, 13.926], [0.927, 4.109, 14.035], [-1.726, 8.733, 14.018], [7.038, 4.039, 13.978], [-1.953, 5.5, 14.186], [6.859, 7.16, 15.662], [3.876, 2.268, 15.669], [9.585, 2.417, 15.864], [0.951, 7.21, 15.903], [2.434, 9.734, 15.976], [3.937, 7.267, 15.96], [5.323, 4.751, 16.183], [-3.321, 9.728, 16.304], [6.743, 2.251, 16.263], [0.979, 2.23, 16.32], [-0.426, 4.758, 16.458], [-1.884, 7.243, 16.46], [5.322, 9.715, 17.133], [2.474, 4.711, 17.272], [-0.46, 9.786, 17.253], [8.182, 4.783, 17.34], [-3.352, 8.081, 18.751], [-0.373, 3.027, 18.776], [2.607, 8.141, 18.627], [5.324, 3.116, 18.694], [2.426, 1.456, 18.697], [-0.426, 6.49, 18.805], [8.111, 1.408, 18.705], [5.24, 6.41, 18.665], [5.309, 9.741, 20.13], [8.218, 4.755, 20.283], [-0.418, 9.748, 20.225], [2.469, 4.789, 20.206], [6.753, 7.274, 21.058], [9.681, 2.239, 21.043], [1.036, 7.26, 21.056], [3.876, 2.277, 21.026], [-3.334, 9.776, 21.121], [-0.419, 4.749, 21.163], [2.474, 9.746, 21.11], [5.333, 4.782, 21.148], [1.0, 2.241, 21.998], [-1.88, 7.272, 21.954], [6.788, 2.263, 21.883], [3.912, 7.284, 22.033], [-4.853, 8.895, 23.526], [-1.894, 3.913, 23.473], [1.034, 8.952, 23.421], [3.854, 4.008, 23.444], [6.813, 5.616, 23.499], [9.758, 0.588, 23.517], [1.065, 5.583, 23.47], [3.869, 0.553, 23.392]]}}], "run_times": ["structure search with the learned potential PET-MAD, 2 runs (179 to 227 atoms): 1,101 to 1,685 s each on 16 vCPUs (AMD EPYC).", "r²SCAN relaxation in our DFT code (227 atoms): 305 s on 16 vCPUs (AMD EPYC).", "r²SCAN single point in our DFT code (227 atoms): 503 s on 60 vCPUs (AMD EPYC)."]}